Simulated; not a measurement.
{"formula": "CaZr2Rh3", "space_group": "P4/mmm", "property": "electric field gradients and quadrupole couplings", "method": {"name": "r²SCAN", "program": "dft", "known_error": "In our tests on 74 crystals, 83 quadrupole couplings of various elements lay typically 10% from the measured ones, and within 25% four times in five, though small ones can be far off."}, "notes": ["The gradients are for atoms at rest. Vzz is the tensor's principal value of largest size. A coupling is the size of eQVzz/h, for the isotope's tabulated quadrupole moment Q (Stone, IAEA, INDC(NDS)-0833, 2021). A site's number counts its element's sites in the structure's order."], "caution": "Some of these results are doubtful; see the notes after them.", "values": {"sites": {"Ca": {"Vzz_1e21_V_per_m2": -2.43, "asymmetry": 0.0, "Vzz_axis": "along c", "isotope": "43Ca", "quadrupole_coupling_size_MHz": 2.4, "highest_NQR_line_MHz": 0.513}, "Zr": {"Vzz_1e21_V_per_m2": 0.72, "asymmetry": 0.0, "isotope": "91Zr", "quadrupole_coupling_size_MHz": 3.04, "highest_NQR_line_MHz": 0.913}, "Rh1": {"Vzz_1e21_V_per_m2": -1.44, "asymmetry": 0.0}, "Rh2": {"Vzz_1e21_V_per_m2": -2.76, "asymmetry": 0.0}}}, "structure": {"cell": {"a": 3.28, "c": 10.456}, "sites": [["Ca", "1a", 0, 0, 0], ["Zr", "2g", 0, 0, 0.3374], ["Rh", "1d", 0.5, 0.5, 0.5], ["Rh", "2h", 0.5, 0.5, 0.2031]], "relaxed_in": "r²SCAN", "starting_structure": "a calculated one from the Alexandria database"}, "ground_state": {"method": "r²SCAN", "program": "dft", "energy_above_hull_meV_per_atom": 1, "magnetic_order": "none"}, "notes_on_the_results": {"notes": ["At Zr, Rh1 and Rh2, a coarser mesh of k-points may change the gradient by up to a quarter, or by 0.04 × 10²¹ V/m² where it is small."]}, "run_times": {"this_property": ["r²SCAN single point with electric field gradients (6 atoms, 3,528 k-points): 12 s on 16 vCPUs (AMD EPYC).", "r²SCAN single point with electric field gradients (6 atoms, 1,568 k-points): 19 s on 4 vCPUs (AMD EPYC).", "Together these used 4.5 vCPU-minutes."]}}